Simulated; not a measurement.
{"material": "amorphous SiO₂/largely crystalline HfO₂ with an oxide layer of 75% W and 25% Pb", "family": "dipole layers between amorphous silica and largely crystalline hafnia", "design": {"dopant": "Pb", "codopant": "W", "share": 75}, "added_cations_1e14_per_cm2": {"Pb": 1.81, "W": 5.44}, "method": "Learned potentials made this structure. NEP89 quenched the two films, and PET-MAD relaxed them, and then, with every mass set to 25 u, melted the middle of the stack at 5000 K, held it at 3200 K for 4.5 ps, cooled it to 1400 K in 9 ps and then to 100 K, and relaxed it. r²SCAN at 500 eV (PAW, Γ point, dipole correction) then relaxed it for up to 12 steps, towards 0.12 eV/Å. Atoms tagged 0 stayed where the potentials put them, and those tagged 2 moved as one body. The undoped stacks' and crystalline oxides' values were calculated beforehand in the DFT code, with the same PAW files. A threshold shift is the vacuum step of a blank, which is the same stack with a layer of HfO₂, less this stack's.", "check_against_measurements": "This method missed its check: for six elements, differences between mean shifts were 0.32 V off, where 0.25 was allowed and predicting no change gives 0.44. That supports a large change's direction, and not its size. The other quantities are unchecked. No measured shift was compared for Pb. No measured shift was compared for W.", "limits": "There is no silicon channel, gate metal or fixed charge, and the layer was put at the interface by hand. The potentials have no explicit long-range electrostatics. PET-MAD's energies favour large dipoles more than r²SCAN's do, so it probably exaggerates differences between layers. The slab's free faces can set its gap. The melt's height is fixed by an assumed volume for each oxide, which the added thickness mostly repeats.", "note": "This is one small glass. Its step scatters from glass to glass by 0.6 to 1.2 V, depending on the layer, so only the mean of many is a prediction. A state's shares are as the DFT code divides it among the atoms, and another division would give other shares.", "zero_of_the_shifts": "The blank only adds HfO₂ to HfO₂, which should shift nothing, yet its vacuum step lies 0.26 ± 0.05 V from that of the stack with no layer, for an unknown cause. So the zero of these shifts is unsure by about that much, and those from the blank were mostly more negative than the measured ones.", "threshold_shift_of_all_cells_V": {"mean": -0.523, "standard_error": 0.065, "cells": 128, "mean_from_the_stack_with_no_layer": -0.258}, "r2SCAN": {"vacuum_step_hafnia_less_silica_eV": -0.973, "slab_gap_eV": 3.243, "highest_filled_state_shares": {"Si": 0.0, "O": 0.94, "Hf": 0.04, "W": 0.01, "Pb": 0.0}, "lowest_empty_state_shares": {"Si": 0.0, "O": 0.42, "Hf": 0.03, "W": 0.53, "Pb": 0.01}, "threshold_shift_V": -0.5, "largest_force_left_eV_per_angstrom": 0.115, "dopants": {"Pb": {"effective_coordination_number": 3.22, "oxygen_bond_angstrom": 2.292, "share_of_its_oxygens_on_Si": 0.14, "share_of_its_oxygens_on_Hf": 0.29}, "W": {"effective_coordination_number": 4.17, "oxygen_bond_angstrom": 1.812, "share_of_its_oxygens_on_Si": 0.08, "share_of_its_oxygens_on_Hf": 0.42}}, "Si_O_Si_bridges": 47, "oxygens_on_one_Si": 2, "O_O_bonds": 0}, "structure_from_the_learned_potentials": {"cell_angstrom": [10.5, 10.5, 30.0], "elements": "Si Si O O O O O Si O O Si O O O Si O O O Si O O Si Si O O O O Si O O O O Si O Si O Si O Si O O O O O Si O Si Si Si O O Si Si O O O O O O Si O O O O O Si O Si Si O Si O O O O Hf O Hf Hf Hf O O O O O O Hf Hf Hf O O O Hf Hf Hf O O O O O Hf O O O O Hf Hf O O Hf O Hf O O O Hf Hf O O O Hf Hf O O Hf O Hf Hf O Hf O Hf O O O O O O O O O O O O O O O W O O W O W O W O O O O Pb W O Pb O O O O O O W O O", "tags": "0001110101000000110010010001101100011110110111111000000001011011000101102221221221121121121221121121222211112222121212121211112221221111111122221111111111111111111111111111", "positions_angstrom": [[7.484, 8.54, 5.973], [7.099, 0.85, 5.962], [1.597, 6.34, 5.631], [5.415, 0.57, 11.694], [5.446, 4.479, 11.906], [8.13, 0.16, 11.393], [4.735, 9.194, 8.64], [1.815, 9.232, 11.359], [6.748, 2.186, 5.095], [9.977, 1.89, 11.006], [2.865, 2.581, 6.098], [6.34, 3.605, 7.206], [8.898, 7.745, 6.02], [1.711, 3.65, 5.661], [1.023, 4.974, 6.272], [5.766, 0.5, 6.861], [2.809, 5.194, 12.024], [8.088, 4.688, 12.028], [5.43, 6.338, 5.737], [4.28, 2.982, 5.458], [6.993, 2.531, 10.892], [6.027, 9.98, 8.112], [9.657, 0.68, 7.792], [10.004, 4.479, 9.653], [5.428, 6.012, 7.352], [2.886, 7.628, 7.588], [1.308, 4.886, 7.874], [3.912, 4.048, 11.57], [1.323, 6.306, 10.127], [9.919, 5.189, 6.08], [6.594, 0.367, 9.336], [0.137, 5.528, 12.328], [6.574, 5.019, 7.988], [10.076, 2.051, 8.586], [5.82, 3.424, 5.665], [1.597, 2.947, 9.95], [6.776, 0.915, 10.849], [3.627, 2.524, 12.153], [1.507, 6.146, 11.723], [6.456, 7.503, 5.307], [3.582, 1.245, 9.907], [8.615, 6.983, 13.214], [7.07, 8.876, 7.521], [1.732, 7.759, 12.176], [6.835, 4.145, 11.102], [6.696, 4.807, 9.603], [9.164, 5.417, 13.042], [3.857, 1.033, 11.507], [9.618, 0.29, 10.724], [3.097, 2.569, 7.697], [2.08, 8.963, 5.502], [1.762, 10.338, 6.332], [2.645, 7.499, 5.983], [8.332, 1.097, 6.982], [2.472, 10.2, 7.776], [7.482, 9.965, 5.161], [10.321, 6.966, 8.031], [2.444, 8.821, 9.943], [4.007, 6.961, 5.294], [0.43, 5.69, 8.962], [2.845, 10.333, 12.038], [2.395, 1.121, 5.577], [9.512, 10.27, 9.149], [3.911, 3.876, 9.929], [0.201, 0.15, 6.661], [9.241, 6.435, 6.91], [7.943, 5.784, 7.601], [10.5, 2.912, 9.837], [3.154, 8.936, 8.51], [0.31, 9.856, 11.356], [3.039, 2.66, 9.289], [5.884, 4.93, 5.009], [5.592, 4.209, 22.975], [5.594, 7.709, 22.968], [8.119, 0.716, 23.169], [0.007, 7.612, 20.847], [8.116, 7.714, 23.166], [4.335, 0.709, 24.552], [5.525, 0.846, 20.79], [9.585, 4.211, 24.564], [2.865, 7.706, 23.159], [2.835, 3.187, 14.738], [9.14, 5.228, 17.492], [0.344, 0.722, 22.97], [4.771, 5.54, 15.106], [1.398, 6.042, 21.248], [4.336, 4.207, 24.557], [0.055, 4.128, 20.882], [2.773, 9.384, 19.8], [5.625, 2.461, 24.932], [9.265, 7.405, 16.146], [0.341, 4.209, 22.981], [9.585, 7.712, 24.553], [0.431, 8.514, 17.42], [2.905, 2.736, 19.768], [3.186, 2.455, 24.986], [3.493, 0.742, 15.957], [1.523, 2.598, 21.388], [0.377, 9.464, 24.915], [3.831, 7.473, 19.841], [1.753, 9.46, 23.448], [0.343, 7.708, 22.97], [2.869, 0.712, 23.161], [3.186, 9.457, 24.973], [6.371, 5.969, 21.188], [8.14, 9.448, 19.33], [5.591, 3.997, 20.835], [5.274, 2.477, 19.286], [8.435, 5.967, 24.985], [9.588, 0.713, 24.555], [5.596, 0.719, 22.973], [1.749, 2.459, 23.46], [1.461, 9.393, 21.382], [5.624, 9.46, 24.919], [6.783, 2.408, 21.416], [7.001, 5.962, 23.457], [0.288, 0.835, 20.906], [8.116, 4.212, 23.178], [6.496, 5.9, 17.427], [3.186, 5.962, 24.983], [5.534, 7.879, 20.85], [7.004, 9.464, 23.456], [0.816, 1.304, 15.748], [7.174, 4.176, 19.346], [8.007, 6.068, 18.924], [9.562, 9.644, 20.707], [4.334, 7.706, 24.547], [1.749, 5.956, 23.46], [8.438, 9.463, 24.984], [2.45, 5.994, 19.209], [0.375, 5.964, 24.931], [7.001, 2.463, 23.462], [4.325, 9.635, 21.111], [4.133, 2.275, 21.323], [6.855, 9.502, 21.239], [3.795, 4.648, 20.083], [8.856, 2.265, 18.069], [6.815, 7.862, 19.222], [9.329, 5.77, 20.608], [8.289, 9.561, 14.513], [8.437, 2.462, 24.991], [5.625, 5.961, 24.924], [0.377, 2.459, 24.934], [2.865, 4.208, 23.175], [7.042, 0.691, 19.177], [6.541, 2.6, 16.823], [1.341, 7.846, 19.388], [10.495, 5.337, 16.155], [9.603, 2.401, 20.68], [0.99, 6.136, 14.866], [4.294, 10.021, 17.03], [0.798, 8.922, 15.577], [5.057, 6.447, 16.521], [0.826, 3.811, 16.408], [8.188, 7.866, 14.795], [0.979, 6.418, 17.414], [1.356, 4.205, 19.348], [2.945, 2.724, 17.711], [4.324, 8.226, 16.422], [2.373, 7.875, 14.622], [7.128, 2.495, 18.422], [2.379, 9.334, 17.734], [9.067, 1.017, 16.055], [5.966, 10.237, 16.656], [1.865, 0.818, 19.637], [3.701, 5.884, 17.579], [9.271, 4.877, 14.581], [6.541, 7.519, 15.3], [9.336, 7.694, 19.017], [2.258, 2.301, 16.078], [9.424, 9.931, 17.757], [4.401, 10.473, 18.794]]}, "structure_after_r2SCAN": {"cell_angstrom": [10.5, 10.5, 30.0], "elements": "Si Si O O O O O Si O O Si O O O Si O O O Si O O Si Si O O O O Si O O O O Si O Si O Si O Si O O O O O Si O Si Si Si O O Si Si O O O O O O Si O O O O O Si O Si Si O Si O O O O Hf O Hf Hf Hf O O O O O O Hf Hf Hf O O O Hf Hf Hf O O O O O Hf O O O O Hf Hf O O Hf O Hf O O O Hf Hf O O O Hf Hf O O Hf O Hf Hf O Hf O Hf O O O O O O O O O O O O O O O W O O W O W O W O O O O Pb W O Pb O O O O O O W O O", "tags": "0001110101000000110010010001101100011110110111111000000001011011000101102221221221121121121221121121222211112222121212121211112221221111111122221111111111111111111111111111", "positions_angstrom": [[7.484, 8.54, 5.973], [7.099, 0.85, 5.962], [1.597, 6.34, 5.631], [5.436, 0.57, 11.68], [5.468, 4.459, 11.904], [8.134, 0.16, 11.364], [4.735, 9.194, 8.64], [1.823, 9.238, 11.355], [6.748, 2.186, 5.095], [9.991, 1.89, 11.004], [2.865, 2.581, 6.098], [6.34, 3.605, 7.206], [8.898, 7.745, 6.02], [1.711, 3.65, 5.661], [1.023, 4.974, 6.272], [5.766, 0.5, 6.861], [2.864, 5.216, 11.954], [8.105, 4.724, 12.017], [5.43, 6.338, 5.737], [4.28, 2.982, 5.458], [7.024, 2.54, 10.875], [6.027, 9.98, 8.112], [9.657, 0.68, 7.792], [10.011, 4.478, 9.635], [5.428, 6.012, 7.352], [2.886, 7.628, 7.588], [1.308, 4.886, 7.874], [3.939, 4.036, 11.561], [1.364, 6.321, 10.086], [9.919, 5.189, 6.08], [6.597, 0.379, 9.32], [0.177, 5.447, 12.176], [6.574, 5.019, 7.988], [10.076, 2.051, 8.586], [5.82, 3.424, 5.665], [1.608, 2.942, 9.939], [6.788, 0.929, 10.831], [3.632, 2.507, 12.125], [1.548, 6.14, 11.68], [6.456, 7.503, 5.307], [3.589, 1.225, 9.891], [8.826, 7.125, 12.916], [7.07, 8.876, 7.521], [1.768, 7.755, 12.133], [6.856, 4.153, 11.1], [6.698, 4.813, 9.6], [9.233, 5.504, 12.932], [3.875, 1.018, 11.488], [9.63, 0.294, 10.717], [3.097, 2.569, 7.697], [2.08, 8.963, 5.502], [1.762, 10.338, 6.332], [2.645, 7.499, 5.983], [8.332, 1.097, 6.982], [2.472, 10.2, 7.776], [7.482, 9.965, 5.161], [10.321, 6.966, 8.031], [2.445, 8.834, 9.935], [4.007, 6.961, 5.294], [0.436, 5.693, 8.959], [2.875, 10.318, 12.027], [2.395, 1.121, 5.577], [9.518, 10.266, 9.143], [3.944, 3.849, 9.918], [0.201, 0.15, 6.661], [9.241, 6.435, 6.91], [7.943, 5.784, 7.601], [10.512, 2.916, 9.833], [3.154, 8.936, 8.51], [0.323, 9.862, 11.338], [3.052, 2.648, 9.289], [5.884, 4.93, 5.009], [6.115, 4.841, 22.471], [6.118, 8.342, 22.464], [8.643, 1.348, 22.665], [0.542, 8.253, 20.356], [8.64, 8.346, 22.662], [4.859, 1.341, 24.048], [6.066, 1.452, 20.294], [10.108, 4.844, 24.06], [3.389, 8.338, 22.655], [3.176, 3.832, 14.393], [9.623, 5.744, 17.32], [0.868, 1.354, 22.467], [5.536, 6.009, 14.722], [1.94, 6.676, 20.735], [4.86, 4.839, 24.054], [0.583, 4.755, 20.387], [3.264, 9.996, 19.253], [6.149, 3.093, 24.428], [9.768, 7.796, 15.735], [0.864, 4.842, 22.477], [10.109, 8.345, 24.049], [0.966, 9.013, 16.869], [3.418, 3.349, 19.279], [3.709, 3.087, 24.483], [3.937, 1.298, 15.366], [2.045, 3.227, 20.897], [0.9, 10.096, 24.411], [4.337, 8.093, 19.336], [2.277, 10.092, 22.944], [0.867, 8.34, 22.466], [3.393, 1.344, 22.658], [3.71, 10.089, 24.469], [6.958, 6.606, 20.578], [8.666, 10.069, 18.76], [6.098, 4.576, 20.333], [5.782, 3.038, 18.792], [8.959, 6.6, 24.482], [10.112, 1.345, 24.051], [6.12, 1.352, 22.469], [2.273, 3.092, 22.957], [1.972, 9.985, 20.864], [6.148, 10.092, 24.416], [7.312, 3.009, 20.916], [7.525, 6.594, 22.953], [0.806, 1.478, 20.408], [8.64, 4.845, 22.674], [7.015, 6.484, 17.105], [3.71, 6.594, 24.479], [6.021, 8.555, 20.346], [7.527, 10.096, 22.952], [1.242, 1.767, 15.264], [7.692, 4.711, 18.892], [8.414, 6.7, 18.707], [10.091, 10.33, 20.122], [4.858, 8.339, 24.043], [2.272, 6.589, 22.956], [8.962, 10.095, 24.48], [2.971, 6.592, 18.706], [0.899, 6.596, 24.428], [7.525, 3.095, 22.959], [4.821, 10.277, 20.58], [4.669, 2.918, 20.831], [7.368, 10.142, 20.75], [4.343, 5.253, 19.542], [9.301, 2.74, 17.451], [7.28, 8.545, 18.723], [9.85, 6.399, 20.266], [9.02, 9.883, 13.969], [8.961, 3.094, 24.487], [6.148, 6.593, 24.42], [0.901, 3.091, 24.43], [3.389, 4.84, 22.671], [7.53, 1.279, 18.65], [6.948, 3.303, 16.328], [1.841, 8.44, 18.847], [10.834, 5.684, 15.902], [10.141, 3.043, 20.113], [1.233, 6.296, 14.444], [4.789, 10.592, 16.461], [1.443, 9.152, 15.033], [5.65, 7.007, 16.099], [1.167, 4.158, 16.166], [8.693, 8.248, 14.394], [1.478, 6.886, 16.939], [1.898, 4.809, 18.865], [3.408, 3.194, 17.236], [4.816, 8.784, 15.994], [2.894, 7.759, 14.331], [7.61, 3.098, 17.883], [2.818, 9.974, 17.205], [9.498, 1.526, 15.456], [6.434, 10.881, 16.035], [2.385, 1.432, 19.163], [4.204, 6.451, 17.05], [9.419, 5.124, 14.506], [7.049, 8.184, 15.024], [9.795, 8.268, 18.624], [2.675, 2.773, 15.633], [9.886, 10.39, 17.107], [4.918, 11.013, 18.218]]}, "run_times": ["melt and quench of 2 cells with the learned potential PET-MAD, 64 runs (172 atoms): 2,232 to 5,396 s each on 4 vCPUs (AMD EPYC, Intel Xeon).", "r²SCAN relaxation, 128 runs (172 atoms): 120 to 1,000 s each on 16 vCPUs (AMD EPYC, Intel Xeon).", "HSE06 single point, 4 runs (172 atoms): 479 to 562 s each on 16 vCPUs (AMD EPYC)."]}